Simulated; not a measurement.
{"formula": "Rb3NaIrO6", "space_group": "R-3c", "property": "Mössbauer parameters", "of": {"nucleus": "193Ir"}, "method": {"name": "r²SCAN", "program": "dft", "known_error": "These runs use the DFT code's usual PAW data, as the ground state did."}, "notes": ["The hyperfine field rests on the calculated magnetic order, leaves out its orbital and dipolar parts, which can be as large, and isn't given as a value. It has hardly been tested at this nucleus, and may be several times off.", "Spin–orbit coupling is left out, which can move the gradients at and beside Ir. In our tests it moved some heavy elements' by next to nothing, and Bi's in Bi₂Se₃ by over half.", "The gradients are those of the magnetic state, whose order, uneven filling of the orbitals or slight distortion can give a site a gradient or an asymmetry that the structure's symmetry forbids.", "The gradient at Ir depends on how its open d shell is filled, which spin–orbit coupling, left out here, can change. In our tests on four salts of Fe with nearly degenerate d orbitals, the splittings were mostly 1.6 to 3 times too large.", "The remaining notes are on the crystal's structure and ground state.", "The magnetic orders were compared without spin–orbit coupling, which is strong on Ir, and can change which is lowest.", "r²SCAN can choose the wrong magnetic order, or give one to a crystal that really has none."], "caution": "The crystal's structure or ground state is in some doubt; see the notes after the results.", "values": {"sites": {"Ir": {"isomer_shift_mm_per_s": 2.47, "quadrupole_splitting_mm_per_s": -5.27, "Vzz_1e21_V_per_m2": -34.2, "asymmetry": 0.01, "Vzz_axis": "along c", "contact_hyperfine_field_T": null}}}, "structure": {"cell": {"a": 10.627, "c": 11.798}, "sites": [["Rb", "18e", 0.3543, 0, 0.25], ["Na", "6a", 0, 0, 0.25], ["Ir", "6b", 0, 0, 0], ["O", "36f", 0.0144, 0.1499, 0.4071]], "relaxed_in": "r²SCAN", "starting_structure": "a guess, made by putting other elements into another crystal's structure, and relaxing or resizing it with learned potentials"}, "ground_state": {"method": "r²SCAN", "program": "dft", "energy_above_hull_meV_per_atom": 22, "magnetic_order": "antiferromagnetic"}, "notes_on_the_results": {"notes": ["The parameters are for atoms at rest. Velocities are for the γ ray of 73 keV. The splitting has the sign of eQVzz, for the ground level's tabulated quadrupole moment Q of +751 mb (Stone, IAEA, INDC(NDS)-0833, 2021).", "At Ir the calculation gives a contact hyperfine field of size 28.4 T.", "By Löwdin's projections in the DFT code, Ir's d orbitals hold 6.38 electrons, and dxy + dx²−y² − (dxz + dyz)/2 − dz² is −0.26, with z along the axis of Vzz. These counts move charge from anions to cations, so they compare only between sites with like neighbours, and to about 0.03 electron. A positive imbalance makes Vzz more positive, but uneven p orbitals, which aren't counted, often outweigh it.", "The isomer shift is against Ir metal, from the density at the nucleus by a straight line that is fitted to the measured shifts of 7 sites. So few sites make the known error itself unsure, and five of them are complex ions, which we calculated in salts of our own choice.", "The remaining notes are on the crystal's structure and ground state.", "Without a U, the gap in r²SCAN of a compound with moments on an open d shell can be several times too narrow.", "We don't give the band gap with spin–orbit coupling, which is in doubt."]}, "run_times": {"this_property": ["r²SCAN single point with electric field gradients (44 atoms, 126 k-points, spin-polarised): 2.7 min on 16 vCPUs (Intel Xeon).", "r²SCAN single point with electric field gradients on a coarser k-mesh as a check (44 atoms, 72 k-points, spin-polarised): 2.6 min on 16 vCPUs (Intel Xeon).", "r²SCAN single point (44 atoms, 250 k-points, spin-polarised): 8.8 min on 16 vCPUs (AMD EPYC).", "Together these used 3.8 vCPU-hours."]}}